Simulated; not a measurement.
{"formula": "C8H9NO4S", "space_group": "P-1", "property": "refractive index and optical absorption", "method": {"name": "r²SCAN+rVV10 by independent particles, moved to HSE06's gap, without excitons, local fields, phonons or spin–orbit coupling", "program": "dft", "known_error": "In our tests on three crystals of molecules or rare-gas atoms the refractive index was 6 to 9% too high, partly because their relaxed cells are denser than the measured ones."}, "notes": ["Local fields, which are strong in a molecule or a molecular ion, would lower the index most along its bonds, and can halve the birefringence, though they hardly changed a carbonate's.", "The onsets rest on HSE06's gap, which is too narrow in such crystals, and leave out excitons, which lower a real edge and so take back much of that error, or reverse it. In our two tests, that gap lay 0.3 and 0.4 eV above the measured edge of absorption.", "The remaining notes are on the crystal's structure and ground state.", "In a crystal of molecules, the gap in r²SCAN+rVV10 was typically 35 to 45% narrower than by G₀W₀ in our tests."], "values": {"refractive_index_at_long_wavelengths": 1.73, "electronic_permittivity": 3.01, "refractive_index_at_589_nm": 1.78, "refractive_index_at_589_nm_by_polarisation": {"at 39° from c": 1.51, "at 42° from a": 1.88, "at 15° from b": 1.92}, "birefringence_at_long_wavelengths": 0.357, "birefringence_at_589_nm": 0.403, "abbe_number": 20, "onset_of_direct_absorption_at_1_per_μm_eV": 3.91, "onset_above_band_gap_eV": 0.14, "onset_of_direct_absorption_at_10_per_μm_eV": 3.99, "direct_absorption_at_589_nm_per_μm": 0, "efficiency_of_an_ideal_solar_cell_0.5_μm_thick_by_direct_absorption_percent": 0.1}, "structure": {"cell": {"a": 5.046, "b": 8.666, "c": 10.516, "alpha": 77.06, "beta": 88.08, "gamma": 91.52}, "sites": [["C", "2i", 0.0277, 0.3957, 0.1805], ["C", "2i", 0.1125, 0.3094, 0.7735], ["C", "2i", 0.1083, 0.68, 0.1424], ["C", "2i", 0.1915, 0.5921, 0.7388], ["C", "2i", 0.1739, 0.5311, 0.1217], ["C", "2i", 0.1816, 0.2129, 0.4878], ["C", "2i", 0.261, 0.4471, 0.7156], ["C", "2i", 0.2719, 0.8197, 0.0776], ["H", "2i", -0.0168, 0.1586, 0.4962], ["H", "2i", 0.0809, 0.2818, 0.1627], ["H", "2i", 0.0421, 0.0737, 0.792], ["H", "2i", 0.1711, 0.34, 0.4803], ["H", "2i", 0.3091, 0.6973, 0.6937], ["H", "2i", 0.2956, 0.1885, 0.4051], ["H", "2i", 0.3428, 0.5245, 0.0576], ["H", "2i", 0.4349, 0.4393, 0.6547], ["H", "2i", 0.4298, 0.1068, 0.0376], ["O", "2i", 0.2361, 0.9551, 0.095], ["O", "2i", 0.3432, 0.9591, 0.6467], ["O", "2i", 0.3906, 0.7894, 0.3812], ["O", "2i", 0.4625, 0.7925, -0.002], ["N", "2i", 0.1804, 0.1617, 0.7533], ["S", "2i", 0.3552, 0.129, 0.6274]], "relaxed_in": "r²SCAN+rVV10", "starting_structure": "a measured one from the Crystallography Open Database"}, "ground_state": {"method": "r²SCAN+rVV10", "program": "dft", "energy_above_hull_meV_per_atom": 206, "magnetic_order": "none"}, "notes_on_the_results": {"notes": ["Every transition is moved up by 0.77 eV, which makes the least direct gap 3.91 eV, as in HSE06. The band gap in HSE06 is 3.77 eV, and without phonons nothing is absorbed between the two.", "The transition across r²SCAN+rVV10's least direct gap, at Γ, is forbidden or nearly so: its Kane energy 2|p|²/m is under 0.01 eV. The first transition at that point whose mean Kane energy is 1 eV or more lies 0.23 eV higher. But absorption is strong just above that gap, so the transition across the least direct gap doesn't describe the edge.", "Some polarisation reaches 1 per μm at 3.91 eV, and at 4.23 eV all of them do, a spread of 0.32 eV. The first polarisation lies at 44° from a and the last at 44° from c, 86° apart.", "Up to 11 eV, the mean ε₂, smoothed by 0.1 eV, has peaks of 2.0 at 4.2 eV, 4.3 at 5.3 eV, 2.0 at 6.8 eV and 0.62 at 8.0 eV.", "The remaining notes are on the crystal's structure and ground state.", "Its volume ends 6% smaller and its cell's c ends 6% shorter than in the measured structure from which it began. The calculation leaves out thermal and zero-point expansion."]}, "run_times": {"this_property": ["HSE06 single point with band energies (46 atoms, 12 k-points, bands at 5 k-points): 15 s on 16 vCPUs (AMD EPYC).", "r²SCAN+rVV10 single point with independent-particle optics (46 atoms, 48 k-points, 12-point k-mesh for the optics, 186 bands, k·p interpolation between the k-points): 28 s on 16 vCPUs (AMD EPYC).", "r²SCAN+rVV10 single point with independent-particle optics (46 atoms, 48 k-points, 1 k-point for the optics, 65 empty bands): 16 s on 16 vCPUs (AMD EPYC).", "Together these used 16 vCPU-minutes."]}}